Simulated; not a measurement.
{"formula": "Zn3(PO4)2", "space_group": "P-1", "property": "relaxed structure and formation energy", "method": {"name": "r²SCAN", "program": "dft", "known_error": "On oxides and halides in our tests, it missed measured formation enthalpies by 0.07 eV per atom and volumes by 1% on average. Its competing phases and elements may have used any of our builds. Put on one zero, their energies agreed within 0.13 meV per atom in nine of ten, but about one magnetic run in fifty ended in another state."}, "notes": ["A learned potential took the relaxation's first steps, and DFT finished it. No distortion of lower symmetry was looked for, except any that an order of spins or orbitals brings, so the crystal may be unstable against one.", "The hull is built from a list of measured and predicted phases of these elements, in the same method. Most of those were relaxed by a learned potential and then loosely by DFT, which in a few left the potential's cell as it was.", "A label such as Zn1 counts that element's sites, in the structure's order.", "The formation energy is relative to hcp Zn, black P (measured enthalpies usually start from red P or else from white P, which lies higher) and O₂ molecules.", "The gap in r²SCAN is typically 20 to 30% too narrow, by our tests."], "values": {"formation_energy_eV_per_atom": -2.119, "energy_above_hull_meV_per_atom": 14, "cohesive_energy_eV_per_atom": 4.73, "band_gap_eV": 3.92, "gap_is_direct": false, "least_direct_gap_eV": 4.18, "density_g_per_cm3": 4.41, "volume_Å3_per_atom": 11.18, "magnetic_order": "none", "dimensions_of_bonding": 3, "is_polar": false, "nearest_neighbours_Å": {"P–O": 1.52, "Zn–O": 1.93}, "neighbours": {"Zn1": "4 O (2 at 1.93 and 2 at 2.09 Å) [ZnO₄ square]", "Zn2": "5 O at 1.97 to 2.15 Å [distorted ZnO₅ trigonal bipyramid]", "P": "4 O (1 at 1.52 and 3 at 1.55 Å)", "O1": "1 P at 1.52 Å and 1 Zn at 1.97 Å (P–O–Zn 118°)", "O2, O3 and O4": "1 P at 1.55 Å and 2 Zn at 1.93 to 2.15 Å"}, "shortest_distances_of_other_pairs_Å": {"Zn–Zn": 3.12}, "lowest_mixture_of_other_formulas": [{"formula": "Zn4O(PO4)2", "space_group": "P2_1", "share_of_atoms": 0.577, "formation_energy_eV_per_atom": -2.059, "structure_is_by_analogy": true}, {"formula": "Zn2P2O7", "space_group": "Pbcm", "share_of_atoms": 0.423, "formation_energy_eV_per_atom": -2.188, "structure_is_from": "the Materials Project"}], "energy_above_that_mixture_meV_per_atom": -6}, "measured": ["Measured on Zn3(PO4)2 (monoclinic): density 4 g/cm³ (288 K).", "Measured on Zn3(PO4)2 (phase not stated): formation enthalpy -2892 kJ/mol (298 K).", "Measured on Zn3(PO4)2 (monoclinic): formation enthalpy -2900 kJ/mol.", "Measured on Zn3(PO4)2 (phase not stated): formation enthalpy -2899.5 kJ/mol (298 K).", "Measured on Zn3P2O8 (C2/c): volume 12.80 Å³/atom (diffraction)."], "structure": {"cell": {"a": 4.937, "b": 5.146, "c": 6.499, "alpha": 72.64, "beta": 86.34, "gamma": 67.51}, "sites": [["Zn", "1a", 0, 0, 0], ["Zn", "2i", 0.2859, 0.2448, 0.3113], ["P", "2i", 0.3524, 0.3654, 0.7749], ["O", "2i", 0.136, 0.6776, 0.669], ["O", "2i", 0.2364, 0.2274, 0.9902], ["O", "2i", 0.3462, 0.6261, 0.1797], ["O", "2i", 0.3944, 0.1626, 0.6311]], "relaxed_in": "r²SCAN", "before_relaxation": {"source": "a calculated one from the Open Quantum Materials Database", "space_group": "P-1", "cell": {"a": 4.941, "b": 5.252, "c": 6.396, "alpha": 70.96, "beta": 85.17, "gamma": 67.9}, "sites": [["Zn", "1a", 0, 0, 0], ["Zn", "2i", 0.2777, 0.2493, 0.3144], ["P", "2i", 0.3562, 0.3615, 0.7723], ["O", "2i", 0.1487, 0.671, 0.6537], ["O", "2i", 0.2315, 0.2325, 0.9972], ["O", "2i", 0.3403, 0.6334, 0.1826], ["O", "2i", 0.39, 0.1524, 0.6376]]}}, "notes_on_the_results": {"notes": ["Through its 4 O, Zn1 shares corners with 4 Zn (Zn–O–Zn 108 to 120°) and 4 P. Through its 5 O, Zn2 shares an edge with 1 Zn, and corners with 2 Zn (Zn–O–Zn 108 to 120°) and 5 P. Through its 4 O, P shares corners with 7 Zn.", "The crystal lies 14 meV per atom above another structure of this formula, a measured one (COD 1534346) in space group C2/c. That structure has a formation energy of −2.133 eV per atom and 13.0 Å³ per atom, and is listed with 26 atoms in its primitive cell. On its own mesh of k-points, that structure's gap is 4.2 eV in r²SCAN.", "The Zn₂P₂O₇ in the mixture lies 3 meV per atom below a measured form, which is in space group C2/c (COD 2310787).", "No moments survive from a start with parallel spins.", "The band gap is indirect, from a point near k = (0.31, 0.13, 0.53) to Γ. The least direct gap lies at Γ. Here k is in the reciprocal axes of the conventional cell."]}, "run_times": {"relaxation_and_ground_state": ["The learned potential PET-MAD, first guess at the structure, which DFT may not use (13 atoms): 12 s on 4 vCPUs (AMD EPYC).", "r²SCAN single point (13 atoms, 75 k-points, spin-polarised): 15 s on 4 vCPUs (AMD EPYC).", "r²SCAN single point (13 atoms, 280 k-points): 8 s on 16 vCPUs (AMD EPYC).", "r²SCAN relaxation (13 atoms, 75 k-points, 5 steps): 7 s on 16 vCPUs (AMD EPYC).", "r²SCAN single point with band energies (13 atoms, 75 k-points, bands at 251 k-points): 12 s on 16 vCPUs (AMD EPYC).", "r²SCAN single point with band energies, 2 runs (13 atoms, 75 k-points): 12 s (bands at 22 k-points) and 12 s (bands at 15 k-points) on 4 vCPUs (AMD EPYC).", "Together these used 11 vCPU-minutes."]}}